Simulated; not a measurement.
{"material": "amorphous C₆₁H₂₆Si₁₃ at 2.072 g/cm³", "family": "covalent amorphous films", "design": {"base": "C", "second": "H", "second_percent": 26, "third": "Si", "third_percent": 13, "fourth": null, "fourth_percent": 0, "packing": 79}, "nominal_atomic_percent": {"C": 61.0, "H": 26.0, "Si": 13.0}, "method": "One cell of this glass, which learned potentials quenched from the melt and DFT then relaxed. One cell's values scatter about the glass's. Springs hindered gas molecules from forming while it was hot, and where there is Si they also hinder any O from bonding to C or H. The density is an input. So fast a quench leaves far more dangling bonds than a real film has, and the composition may really crystallise or unmix. VASP then calculated the cells in r²SCAN+rVV10 at one k-point, without spin. A cell counts as relaxed if no force is over 0.15 eV/Å. A learned potential proposes how the ions follow a strain or a field, and directions in which it slides are pinned. That can leave one cell's modulus a fifth too high. The moduli are Voigt's averages, an upper bound. Neighbours are counted within 0.4 Å of the sum of their covalent radii but not across four-membered rings, and their means are over the atoms other than hydrogen. The mean bond length averages each kind of bond's median, and leaves out bonds to hydrogen. The formation energy is from the elements' crystals and molecules, whose runs had their own cutoff and k-meshes, with no correction. The electrons' responses are plain r²SCAN's. The spectrum is of independent electrons on a finer mesh, with the empty bands raised by HSE06's shift. The index is at 633 nm, from ε∞ in a finite field, with that spectrum's dispersion. A defect's absorption can pull a cell's index below √ε∞.", "check_against_measurements": {"summary": "Against measurements on deposited films, at their measured densities, this method's mean error, and its root-mean-square error in a change, were: Young's modulus 15% high and 31% (9 cases, and 4 with no value); index 31% high and 76% (10 cases, and 7 with no value); dielectric constant κ 4% low and 23% (13 cases, and 1 with no value). Over amorphous materials of all sorts, they were 1% high and 2% for 50 bond lengths, and 1% high and 13% for 53 coordination numbers. The index did no better than predicting no change. No formation energy or thermal conductivity was compared.", "properties": {"Young's modulus": {"bar": "missed, with an error in a change of 31%, against a bar of 22% and 143% for predicting no change", "least_change_taken_as_resolved": "37%"}, "dielectric constant κ": {"bar": "missed, with an error in a change of 23%, against a bar of 15% and 40% for predicting no change", "least_change_taken_as_resolved": "27%"}, "mean bond length": {"bar": "missed, with an error in a change of 2.7% among films, against a bar of 2% and 22% for predicting no change", "least_change_taken_as_resolved": "4%"}, "mean coordination number": {"bar": "missed, with an error in a change of 13% (15% among films), against a bar of 10% and 69% for predicting no change", "least_change_taken_as_resolved": "17%"}}, "failed": {"refractive index": "an error in a change of 76%, against a bar of 3.5% and 18% for predicting no change"}}, "atoms_in_the_cell": {"C": 75, "H": 32, "Si": 16}, "density_g_per_cm3": 2.072, "youngs_modulus_gpa": 143.581, "mean_coordination": 3.385, "mean_bond_length_angstrom": 1.644, "formation_energy_ev_per_atom": 0.265, "pressure_gpa": 2.511, "bulk_modulus_gpa": 102.498, "shear_modulus_gpa": 56.683, "hse06_gap_between_levels_at_gamma_ev": 0.35, "failures": ["It gave no response to a field. Its gap in r²SCAN is under 0.25 eV, which is too narrow for a finite field."], "structure_from_the_learned_potential": {"cubic_cell_side_angstrom": 10.347, "positions_angstrom": {"C": [[6.132, 1.434, 7.767], [4.913, 2.731, 4.364], [8.278, 8.703, 9.21], [0.489, 4.099, 5.639], [7.336, 0.498, 5.837], [6.048, 4.684, 6.044], [4.928, 1.115, 7.194], [8.605, 7.429, 8.897], [6.349, 0.675, 3.207], [6.277, 2.84, 4.333], [9.733, 0.892, 7.089], [4.335, 9.565, 3.594], [9.764, 1.659, 9.917], [6.478, 5.477, 7.111], [4.672, 4.739, 5.714], [4.16, 1.691, 3.656], [8.61, 1.753, 9.148], [7.54, 2.601, 0.807], [2.737, 5.412, 9.409], [7.395, 2.054, 9.805], [2.636, 10.194, 0.955], [4.084, 7.822, 1.067], [9.804, 1.713, 0.979], [8.35, 2.205, 3.093], [3.891, 5.884, 5.914], [4.376, 6.33, 0.785], [9.685, 5.26, 9.996], [4.276, 8.734, 10.265], [3.797, 0.718, 7.944], [6.875, 3.758, 1.113], [4.654, 6.985, 6.525], [6.179, 1.784, 9.156], [3.116, 5.435, 0.481], [5.407, 7.031, 8.878], [9.681, 0.247, 5.867], [8.285, 9.056, 0.29], [8.865, 6.542, 10.098], [7.0, 1.932, 3.51], [1.174, 7.65, 0.454], [2.426, 0.12, 5.86], [8.821, 4.616, 7.113], [2.557, 5.923, 5.461], [1.549, 7.591, 9.432], [5.049, 1.427, 9.927], [4.59, 8.278, 6.184], [5.568, 6.154, 10.089], [0.902, 7.968, 5.957], [0.08, 4.888, 0.955], [8.619, 2.129, 1.676], [7.432, 4.877, 1.906], [6.757, 8.748, 2.254], [7.369, 1.16, 7.069], [8.587, 1.33, 7.754], [4.889, 8.316, 9.102], [8.444, 7.001, 7.462], [2.042, 7.337, 5.102], [7.295, 8.256, 1.116], [7.234, 9.883, 3.058], [10.197, 5.0, 6.687], [3.016, 4.17, 8.649], [3.585, 10.004, 10.309], [2.734, 3.487, 5.035], [1.902, 4.577, 5.29], [8.382, 9.753, 3.835], [4.121, 3.674, 5.016], [0.619, 1.19, 1.639], [4.953, 0.464, 3.455], [4.021, 0.709, 9.377], [2.673, 0.191, 7.311], [2.19, 6.52, 8.795], [8.47, 0.059, 5.162], [1.747, 0.913, 0.884], [5.573, 6.502, 7.579], [7.911, 5.592, 7.323], [6.885, 3.956, 5.058]], "H": [[1.219, 8.406, 8.798], [1.927, 10.119, 7.981], [5.175, 1.409, 0.656], [0.352, 1.016, 7.555], [3.364, 4.418, 0.804], [2.635, 3.301, 9.194], [4.882, 0.955, 6.13], [2.592, 4.179, 7.648], [8.537, 3.575, 7.104], [7.916, 3.782, 5.346], [9.07, 4.407, 9.704], [0.668, 3.132, 6.133], [1.903, 1.543, 0.006], [4.092, 3.988, 8.538], [5.986, 3.943, 0.529], [5.352, 8.934, 6.582], [7.982, 9.414, 8.451], [4.727, 5.887, 1.721], [0.313, 1.326, 9.424], [8.28, 10.107, 0.548], [4.621, 7.047, 3.472], [4.867, 9.02, 8.295], [0.079, 5.362, 9.21], [0.555, 4.991, 7.528], [5.548, 5.13, 9.721], [3.849, 2.073, 2.664], [1.298, 8.191, 6.954], [7.72, 7.704, 7.034], [0.487, 3.876, 0.86], [2.201, 6.522, 7.717], [5.432, 5.548, 3.618], [6.381, 0.261, 5.408]], "Si": [[9.822, 6.774, 6.187], [5.023, 8.204, 2.664], [3.365, 8.943, 5.034], [9.3, 4.837, 2.455], [8.804, 6.493, 4.106], [9.582, 8.383, 3.165], [6.867, 5.319, 3.655], [1.392, 7.394, 3.344], [7.227, 6.415, 0.657], [2.542, 1.628, 4.622], [9.699, 7.948, 0.888], [1.5, 6.018, 1.368], [0.793, 9.747, 5.229], [2.427, 8.525, 1.682], [9.87, 3.176, 3.953], [0.628, 1.174, 3.469]]}}, "structure_relaxed_by_dft": {"cubic_cell_side_angstrom": 10.347, "positions_angstrom": {"C": [[6.107, 1.441, 7.773], [4.932, 2.708, 4.397], [8.262, 8.733, 9.177], [0.452, 4.041, 5.612], [7.314, 0.464, 5.858], [6.061, 4.644, 6.083], [4.897, 1.145, 7.193], [8.606, 7.461, 8.87], [6.358, 0.679, 3.183], [6.284, 2.806, 4.381], [9.705, 0.834, 7.145], [4.321, 9.567, 3.568], [9.745, 1.675, 9.918], [6.47, 5.422, 7.155], [4.665, 4.719, 5.743], [4.179, 1.685, 3.668], [8.59, 1.769, 9.157], [7.527, 2.589, 0.821], [2.755, 5.454, 9.383], [7.369, 2.067, 9.812], [2.67, 10.234, 0.978], [4.095, 7.838, 1.058], [9.799, 1.739, 0.989], [8.327, 2.268, 3.09], [3.877, 5.864, 5.915], [4.386, 6.333, 0.783], [9.704, 5.291, 9.984], [4.248, 8.728, 10.233], [3.771, 0.742, 7.954], [6.909, 3.78, 1.115], [4.662, 6.97, 6.517], [6.156, 1.801, 9.166], [3.127, 5.465, 0.481], [5.38, 7.013, 8.869], [9.651, 0.194, 5.926], [8.321, 9.082, 0.274], [8.899, 6.586, 10.091], [7.009, 1.945, 3.504], [1.195, 7.702, 0.435], [2.442, 0.11, 5.866], [8.822, 4.597, 7.155], [2.534, 5.897, 5.448], [1.59, 7.646, 9.41], [5.021, 1.458, 9.94], [4.661, 8.267, 6.146], [5.561, 6.15, 10.081], [0.894, 7.966, 5.936], [0.094, 4.927, 0.942], [8.613, 2.115, 1.677], [7.452, 4.912, 1.901], [6.782, 8.771, 2.234], [7.344, 1.14, 7.088], [8.562, 1.314, 7.778], [4.87, 8.313, 9.078], [8.429, 6.989, 7.454], [2.044, 7.331, 5.096], [7.286, 8.293, 1.077], [7.254, 9.892, 3.044], [10.197, 4.963, 6.691], [3.016, 4.188, 8.649], [3.58, 10.015, 10.306], [2.739, 3.461, 5.045], [1.884, 4.548, 5.277], [8.392, 9.723, 3.845], [4.124, 3.65, 5.06], [0.638, 1.207, 1.62], [4.962, 0.466, 3.427], [3.998, 0.733, 9.386], [2.65, 0.206, 7.332], [2.204, 6.558, 8.772], [8.452, 0.026, 5.188], [1.766, 0.958, 0.86], [5.551, 6.468, 7.582], [7.907, 5.57, 7.363], [6.901, 3.931, 5.088]], "H": [[1.263, 8.464, 8.772], [1.906, 10.123, 8.0], [5.149, 1.438, 0.673], [0.321, 0.933, 7.626], [3.348, 4.434, 0.793], [2.5, 3.365, 9.166], [4.848, 0.974, 6.127], [2.686, 4.21, 7.611], [8.532, 3.553, 7.176], [7.909, 3.713, 5.408], [9.062, 4.447, 9.714], [0.659, 3.094, 6.133], [1.906, 1.547, 10.296], [4.081, 3.913, 8.672], [6.05, 3.982, 0.487], [5.454, 8.899, 6.538], [7.868, 9.416, 8.434], [4.744, 5.886, 1.719], [0.276, 1.289, 9.425], [8.295, 10.133, 0.54], [4.736, 7.018, 3.442], [4.862, 9.008, 8.26], [0.086, 5.382, 9.184], [0.584, 4.924, 7.509], [5.532, 5.12, 9.72], [3.841, 2.082, 2.685], [1.264, 8.238, 6.939], [7.703, 7.674, 6.997], [0.497, 3.909, 0.867], [2.195, 6.557, 7.688], [5.444, 5.512, 3.658], [6.353, 0.236, 5.43]], "Si": [[9.824, 6.744, 6.181], [5.054, 8.216, 2.653], [3.396, 8.942, 5.049], [9.324, 4.853, 2.45], [8.796, 6.457, 4.124], [9.52, 8.334, 3.158], [6.883, 5.276, 3.668], [1.364, 7.411, 3.341], [7.229, 6.447, 0.631], [2.565, 1.602, 4.623], [9.735, 7.993, 0.843], [1.517, 6.059, 1.364], [0.78, 9.767, 5.236], [2.436, 8.561, 1.685], [9.9, 3.156, 3.918], [0.69, 1.103, 3.459]]}}, "run_times": ["melt and quenches on learned NEPs in LAMMPS, and an anneal on PET-MAD-S 1.6, 6 runs (123 atoms): 7,234 to 8,736 s each on 4 vCPUs (AMD EPYC).", "r²SCAN+rVV10 relaxation in VASP, 6 runs (123 atoms): 403 to 632 s each on 16 vCPUs (AMD EPYC, Intel Xeon).", "r²SCAN response to a field in VASP, 2 runs (123 atoms): 907 to 2,907 s each on 16 vCPUs (AMD EPYC, Intel Xeon).", "r²SCAN+rVV10 force constants in VASP, 2 runs (123 atoms): 552 to 614 s each on 16 vCPUs (AMD EPYC).", "r²SCAN+rVV10 elastic constants in VASP, 6 runs (123 atoms): 518 to 1,216 s each on 16 vCPUs (AMD EPYC, Intel Xeon).", "HSE06 levels in VASP, 4 runs (123 atoms): 101 to 362 s each on 16 vCPUs (AMD EPYC, Intel Xeon).", "r²SCAN optical spectrum in VASP, 4 runs (123 atoms): 369 to 583 s each on 16 vCPUs (AMD EPYC, Intel Xeon).", "r²SCAN response to a field in VASP, with no result, 2 runs: 55 s each on 16 vCPUs (Intel Xeon)."]}